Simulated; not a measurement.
{"formula": "TiO2", "space_group": "P4_2/mnm", "property": "point defect", "of": {"defect": "S on O's site"}, "method": {"name": "r²SCAN supercell at one k-point, searched from several starting structures in PBEsol, relaxed in VASP, given its energies by single points in our DFT code, corrected for its size, and set against HSE06's band edges, with VASP's changes of energy in a larger supercell of 192 atoms", "program": "VASP 6.6.1 for the supercells' structures, with our DFT code for their energies, our DFT code for the band edges and the permittivity, and pydefect 0.10.1 for the correction", "known_error": "This sort of defect wasn't checked systematically, but donors' levels deeper than 0.1 eV were 0.4 eV from measured ones on average, and anion vacancies' 0.6 eV; formation energies were 0.5 eV off for Schottky and Frenkel pairs, nearly all in halides, and a like calculation of neutral oxygen vacancies was 0.8 eV off; those tests had no larger supercell. All those tests but the oxygen vacancies' had VASP's energies for the supercells, and not our DFT code's. The cells weren't relaxed again in our DFT code, which would usually change the energies only slightly."}, "notes": ["Charges from +4 to −2 were calculated, in a supercell of 78 atoms whose images lie 9.7 Å apart. There, at one mean-value k-point, away from Γ, VASP relaxed 30 defect structures with PBEsol, and then, with r²SCAN, the best at each charge that the defect held. A relaxation stops, often at its first step in the second functional, once it is predicted to gain under 4 meV more in the first or 8 meV in the second, and that gain is counted. One that runs out of steps may have up to 50 meV left. The size correction (after Kumagai and Oba) uses a static permittivity of over 200.", "The remaining notes are on the crystal's structure and ground state.", "A real form can lie above another if it is made at high pressure or temperature. DFT can also misrank two forms, as r²SCAN puts rutile above anatase, and hcp Co above bcc.", "The gap in r²SCAN is typically 20 to 30% too narrow, by our tests."], "caution": "Some of these results are doubtful; see the notes after them.", "values": {"host_band_gap_eV": 3.38, "stable_charges": [4, 0], "further_charges_may_be_stable": true, "transition_levels": [{"charges": "+4/0", "above_valence_band_eV": 2.19, "below_conduction_band_eV": 1.19}], "formation_energy_with_fermi_level_at_valence_band_top_eV": {"+4": -6.55, "+2": -1.29, "+1": 0.69, "0": 2.2}, "formation_energy_with_fermi_level_in_mid_gap_eV": null, "growth_for_these_energies": {"favours_the_defect": "most", "chemical_potentials_from_elements_at_0_K_eV": {"S": -0.77, "O": -3.49}, "in_equilibrium_with": ["solid TiS₂ from the Materials Project"]}}, "structure": {"cell": {"a": 4.597, "c": 2.954}, "sites": [["Ti", "2a", 0, 0, 0], ["O", "4f", 0.3046, 0.3046, 0]], "relaxed_in": "r²SCAN", "starting_structure": "a measured one from the Crystallography Open Database"}, "ground_state": {"method": "r²SCAN", "program": "our DFT code", "energy_above_hull_meV_per_atom": 14, "magnetic_order": "none"}, "notes_on_the_results": {"notes": ["Aligned by the mean electrostatic potential, HSE06's valence-band top lies 0.62 eV below r²SCAN's, and its conduction-band bottom 0.57 eV above r²SCAN's, whose gap is 2.19 eV with the supercell's settings. Unless it is said below, a deep level stays put while those edges move, so its depth changes by that edge's shift.", "The formation energies and levels are from single points in our DFT code with r²SCAN, at the same k-point, on the structures that VASP relaxed: the perfect cell's and the defect's at charges of +4, +3, +2, +1 and 0. The elements' energies are our DFT code's too, as the chemical potentials are. The structures, the spins, the orbitals that decide which states count and the changes in the larger supercell are VASP's. So are r²SCAN's own gap and band edges above.", "With r²SCAN, VASP also relaxed the states that are stable or nearly so in a larger supercell, of 192 atoms whose images lie 13.0 Å apart, and corrected them likewise. That changed their energies by +0.33 eV at +4, +0.29 eV at +3, +0.18 eV at +2, +0.05 eV at +1 and +0.01 eV at 0. The results include those changes, while the structures and any other state's energy are the first cell's. Counting from the valence-band top, the first cell alone gave (+4/0) unsettled at 2.27 eV. A still larger cell might move the formation energy by up to as much again, either way.", "The level (+4/0) is where those two charges cross, but the charge +3 may be stable between them, since its electron might trap itself in so polar a crystal, and no distortion that would trap it was calculated. Whatever that state's energy, the charges +4 and +2 cross 2.63 eV above the valence-band top and 0.75 eV below the conduction-band bottom. The charge of 0 may not be stable at all, since the state at a charge of +3 may lie lower.", "At a charge of 0, it has 3 Ti at 2.22 to 2.25 Å and 1 O at 2.70 Å, where O had 3 Ti at 1.95 to 1.98 Å and 1 O at 2.54 Å. At a charge of +4, it has 2 O at 1.57 Å, where O had 3 Ti at 1.95 to 1.98 Å, and lies 1.6 Å off the site, and one Ti atom has moved 1.6 Å away from the defect's site.", "These further numbers aren't settled. By r²SCAN's own states, at +4, +3, +2, +1 and 0, (+4/0) lies 1.19 eV below the conduction-band bottom, and (+4/+3) lies 0.80 eV inside the conduction band.", "These numbers aren't settled, and are only for information. In mid-gap the formation energy came out at 0.21 eV.", "O₂ is taken as no richer than at 1000 K and 1 bar, and all else is at 0 K. With the Fermi level less than 1.64 eV above the valence-band top its energy is below zero, so it would form until it had pushed the Fermi level back.", "No charge more positive than +4 was calculated, though it may reach one, so a level may be missing, and the formation energy too high. An electron that might trap itself beside it wasn't sought. Only the nearest neighbours are listed, so longer bonds may be left out. In such a compound of Ti, HSE06's gap may be too wide as well as too narrow, and the levels' depths err with it. The edges' error also passes into the formation energies of charged states, and of those with a shallow or localised carrier.", "The remaining notes are on the crystal's structure and ground state.", "The crystal lies 14 meV per atom above another structure of this formula, a measured one (COD 7206075) in space group I4_1/amd."]}, "run_times": {"this_property": ["Our DFT code, r²SCAN single point, 7 runs: from 5 s (6 atoms, 144 k-points) to 65 s (78 atoms, 1 k-point, spin-polarised, charged cell) on 4 vCPUs, summing to 4.3 min.", "Our DFT code, HSE06 single point with band energies (6 atoms, 200 k-points, bands at 3 k-points): 17 s on 16 vCPUs (AMD EPYC).", "Our DFT code, r²SCAN single point with band energies (6 atoms, 490 k-points, bands at 4 k-points): 9 s on 4 vCPUs (Intel Xeon).", "Our DFT code, r²SCAN DFPT Γ-point phonons, permittivity and Born charges with their ground state (6 atoms, 216 k-points, 216-point k-mesh for the density and further k-points of its own for the field's response): 23 s on 4 vCPUs (AMD EPYC).", "Our DFT code, r²SCAN DFPT Γ-point phonons with their ground state (6 atoms, 882 k-points): 14 s on 16 vCPUs (AMD EPYC).", "pydefect, finite-size charge corrections, 37 runs: 2 to 4 s each on 4 vCPUs (Intel Xeon), summing to 84 s.", "Its runs, timed or not, include those on the perfect crystal, and any on an element, but not those behind its hull of competing phases."]}}